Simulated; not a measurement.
{"formula": "BaNbF6", "space_group": "C2/m", "property": "refractive index and optical absorption", "method": {"name": "r²SCAN by independent particles, moved to HSE06's gap, without excitons, local fields, phonons or spin–orbit coupling", "program": "dft", "known_error": "We have no test on magnets, and in our tests on 54 other crystals with direct gaps over 1.2 eV, it missed the refractive index measured below the gap by 3% on average."}, "notes": ["The onsets share the error of HSE06's gap. In our one test on a magnet of a 4d or 5d metal HSE06's gap was about 2 eV wider than the measured one, and in 44 magnetic insulators of 3d metals it missed by 0.7 eV on average.", "Coordinates of k are in the reciprocal axes of the conventional cell.", "The remaining notes are on the crystal's structure and ground state.", "r²SCAN can choose the wrong magnetic order, or give one to a crystal that really has none."], "caution": "Some of these results are doubtful; see the notes after them.", "values": {"refractive_index_at_long_wavelengths": 1.57, "electronic_permittivity": 2.47, "refractive_index_at_589_nm": 1.58, "refractive_index_at_589_nm_by_polarisation": {"at 39° from c": 1.57, "along b": 1.58, "at 50° from a": 1.61}, "birefringence_at_long_wavelengths": 0.033, "birefringence_at_589_nm": 0.033, "abbe_number": null, "onset_of_direct_absorption_at_1_per_μm_eV": 5.94, "onset_above_band_gap_eV": 3.68, "onset_of_direct_absorption_at_10_per_μm_eV": 7.88, "direct_absorption_at_589_nm_per_μm": 0, "efficiency_of_an_ideal_solar_cell_0.5_μm_thick_by_direct_absorption_percent": 1.4}, "structure": {"cell": {"a": 6.718, "b": 7.646, "c": 4.822, "beta": 100.92}, "sites": [["Ba", "2a", 0, 0, 0], ["Nb", "2d", 0, 0.5, 0.5], ["F", "4i", 0.2131, 0, 0.5624], ["F", "8j", 0.1041, 0.317, 0.7775]], "relaxed_in": "r²SCAN", "starting_structure": "a calculated one from the Open Quantum Materials Database"}, "ground_state": {"method": "r²SCAN", "program": "dft", "energy_above_hull_meV_per_atom": 39, "magnetic_order": "ferromagnetic", "kind_of_order_is_decided_in_this_method": false}, "notes_on_the_results": {"notes": ["Every transition is moved up by 1.52 eV, which makes the least direct gap 2.29 eV, as in HSE06. The band gap in HSE06 is 2.27 eV, and without phonons nothing is absorbed between the two.", "The transition across r²SCAN's least direct gap, at the zone-boundary point k = (0.5, 0.5, −0.5), is forbidden or nearly so: its Kane energy 2|p|²/m is under 0.01 eV. No transition at that point up to 3.0 eV higher has a mean Kane energy of 1 eV.", "Direct absorption that is under 1 per μm, but can still matter in a thick piece, begins at the least direct gap of 2.29 eV.", "Some polarisation reaches 1 per μm at 2.48 eV, but from 2.49 to 5.61 eV none does, and only at 5.97 eV do they all. The first polarisation lies at 21° from c and the last along b, 90° apart. In between, the strongest absorption falls back to 0.00 per μm, at 2.74 eV.", "Up to 9 eV, the mean ε₂, smoothed, has a peak of 2.4 at 8.8 eV.", "The mean index doesn't rise from 656 nm to 486, where it is 1.58 and 1.57, so it has no Abbe number.", "Sunlight (AM1.5G) offers 9.5 mA/cm² above the band gap of 2.27 eV, of which a film 500 nm thick on a mirror, with no reflection at its front, absorbs 0.8. With only the radiative loss of a perfect absorber with that gap, a film's efficiency would be 1.4%. That is as uncertain as the absorption near the edge.", "The shift exceeds the gap that it corrects, so the strength of the absorption near the edge is uncertain. Where that absorption is strong, the index is uncertain too, even at long wavelengths. In a magnet one shift for all transitions is crude, and those within an ion's own shell, which colour many such crystals, are missing.", "A weaker band lies below the main absorption, and the onset at 1 per μm may be either's.", "The remaining notes are on the crystal's structure and ground state.", "The magnetic order is undecided, since the lowest states are too close to rank with confidence.", "The gap depends on the order: in r²SCAN and on the same k-points, another state, with opposed spins and no net moment, has a gap that is 0.09 eV wider.", "Without a U, the gap in r²SCAN of a compound with moments on an open d shell can be several times too narrow."]}, "run_times": {"this_property": ["HSE06 single point with band energies (8 atoms, 60 k-points, bands at 5 k-points, spin-polarised): 28 s on 16 vCPUs (AMD EPYC).", "r²SCAN single point with independent-particle optics, 2 runs (8 atoms, 360 k-points, spin-polarised): 25 s (1 k-point for the optics, 22 empty bands) and 3.8 min (36 empty bands) on 16 vCPUs (AMD EPYC).", "Together these used 74 vCPU-minutes."]}}